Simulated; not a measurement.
{"formula": "C4H7N5O2", "space_group": "P2_1/c", "property": "spin–orbit splittings at the band edges", "method": {"name": "r²SCAN with spin–orbit coupling", "program": "dft", "known_error": "In our tests on 11 semiconductors with no atom heavier than tellurium, r²SCAN's split-off energies were typically 5% under the measured ones (in Carrier and Wei, arXiv:cond-mat/0403409), while its gaps are usually too narrow, and its spin splittings have had only one test against measurement (Sakano et al., arXiv:1205.3005)."}, "notes": ["The bands, and so the gap, were made self-consistent with spin–orbit coupling, with no atom moved.", "The crystal has an inversion, which with time reversal keeps every level twofold, so no band's spins are split.", "Coordinates of k are in the reciprocal axes of the conventional cell.", "The remaining notes are on the crystal's structure and ground state.", "In a crystal of molecules, the gap in r²SCAN+rVV10 was typically 35 to 45% narrower than by G₀W₀ in our tests."], "structure": {"cell": {"a": 7.038, "b": 13.325, "c": 6.727, "beta": 90.21}, "sites": [["C", "4e", 0.1097, 0.1513, 0.0365], ["C", "4e", 0.1791, 0.6973, 0.6015], ["C", "4e", 0.2723, 0.5056, 0.1212], ["C", "4e", 0.3407, 0.6764, 0.1729], ["H", "4e", 0.0857, 0.1985, 0.5189], ["H", "4e", 0.1375, 0.5077, 0.2004], ["H", "4e", 0.1676, 0.0031, 0.0734], ["H", "4e", 0.2496, 0.5163, 0.9623], ["H", "4e", 0.2998, 0.2565, 0.13], ["H", "4e", 0.3504, 0.0852, 0.1494], ["H", "4e", 0.3462, 0.0645, 0.6502], ["O", "4e", 0.3461, 0.6641, 0.6791], ["O", "4e", 0.3981, 0.5822, 0.1966], ["N", "4e", 0.0584, 0.6267, 0.5466], ["N", "4e", 0.1708, 0.2447, 0.0645], ["N", "4e", 0.1713, 0.703, 0.0954], ["N", "4e", 0.2187, 0.0745, 0.0935], ["N", "4e", 0.454, 0.7497, 0.2282]], "relaxed_in": "r²SCAN+rVV10", "starting_structure": "a measured one from the Crystallography Open Database"}, "values": {"r²SCAN_gap_without_the_coupling_eV": 4.11, "r²SCAN_gap_with_the_coupling_eV": 4.11, "valence_top_at": "near k = (0.42, 0, −0.5)", "conduction_bottom_at": "near k = (0.4, 0.08, 0.21)", "valence_spin_splitting_meV": 0, "valence_spin_splitting_coefficient_α_eV_Å": 0, "conduction_spin_splitting_meV": 0, "conduction_spin_splitting_coefficient_α_eV_Å": 0}, "ground_state": {"method": "r²SCAN+rVV10", "program": "dft", "energy_above_hull_meV_per_atom": 224, "magnetic_order": "none"}, "notes_on_the_results": {"notes": ["Without the coupling, neither edge is a threefold level that lies clear of the other bands, so no split-off energy is given.", "The remaining notes are on the crystal's structure and ground state.", "Its volume ends 5% smaller than in the measured structure from which it began. The calculation leaves out thermal and zero-point expansion."]}, "run_times": {"this_property": ["r²SCAN single point, 2 runs (72 atoms): 13 s (16 k-points) and 26 s (64 k-points) on 16 vCPUs (Intel Xeon).", "r²SCAN single point with band energies, 3 runs (72 atoms, 16 k-points): from 11 s (bands at 18 k-points) to 27 s (bands at 68 k-points) on 16 vCPUs, summing to 58 s.", "r²SCAN+SOC single point with band energies (72 atoms, 16 k-points, with a search for the band edges over many further k-points): 36 s on 16 vCPUs (Intel Xeon).", "Together these used 35 vCPU-minutes."]}}